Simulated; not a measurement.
{"guest": "H", "face": "Rh(100)", "about": "H on the face and between the atoms under it. That bears on whether it gathers at the face of a growing film of Rh, or is buried in it.", "coverage": "6 H atoms in the cell, or 10.4 on each nm². One goes under the face while the others stay on their sites.", "method": "Plane-wave PAW DFT in VASP 6.6.1, with its usual datasets at 450 eV. rev-vdW-DF2 made the structures, from the proposals of the learned potential PET-MAD. RPBE, BEEF-vdW and r²SCAN+rVV10 are single points on those, with all lengths scaled to each one's own lattice. The face is an ideal one, in a small cell with no other defect, and energies are electronic unless they say otherwise. The slab is Rh48, 9.4 Å thick with its lowest 16 atoms held, in a cell of 0.58 nm² by 23 Å. Its k-mesh is 3×3 for structures and 5×5 for energies, which are extrapolated from a Gaussian smearing of 0.2 eV, and have a dipole correction. The slab's runs have no spin, and each state was tested for a magnet from one start in rev-vdW-DF2. Against rev-vdW-DF2's, lengths are +1.2% in RPBE, +1.2% in BEEF-vdW, -0.3% in r²SCAN+rVV10. A depth is measured from the surface that a ball of radius 4 Å traces as it rolls over the film's nuclei. An atom is on the face where that is negative, shallow down to 2.15 Å, and deep from there to 4.3 Å.", "search": "PET-MAD relaxed 64 layers on the lone atom's sites, and DFT 3 of them. The layer is the lowest whose atoms all stay apart and on the face. The atom that goes under is PET-MAD's most weakly bound, among those whose removal moves no other by over 0.9 Å, if there are any. PET-MAD relaxed 480 starts of that atom, on the face and under it, and found 47 minima that leave the other atoms on their sites. DFT relaxed the lowest few of each zone, and also started in up to three shallow holes where PET-MAD has no minimum. A zone's state is the lowest that ended there. Any structure in which whole planes of the film had slid was set aside, even if lower, since these values are for the unfaulted film. PET-MAD then tried 96 bands between near minima, and 48 pushes of the atom. A top is the highest saddle that DFT converged on the lowest route that was found between two states, and was followed down on both sides. A route may begin at any site on the face whose depth is less than −0.8 Å, since moves along the face are taken to be easier. A lower state or route may exist, and a hop this near the face needn't have the bulk's barrier.", "known_errors": ["Our check against measurements, mostly quoted ones, had only lone atoms in pure metals, with no halogen and only two on a lattice site. It added the interstitials' zero-point energies. For the deepest H's energy against the enthalpy of solution in the bulk, in 14 cases (H), rev-vdW-DF2 was off by a mean 0.11 eV (24% of their mean size), and by 21% in the changes between them, which met our mark. The first figure is 42% in RPBE, 52% in BEEF-vdW and 23% in r²SCAN+rVV10. For the face's state against the deepest, beside the enthalpy of segregation, in 15 cases (C, S, Si and H), rev-vdW-DF2 was off by a mean 0.29 eV (23% of their mean size), and by 56% in the changes between them, which missed our mark. The first figure is 25% in RPBE, 25% in BEEF-vdW and 30% in r²SCAN+rVV10. Those on a lattice site were off by 0.70 eV (50%) and 0.75 eV (79%), against measurements that we had marked beforehand as weak.", "For the barriers against measured ones, most of which are of diffusion in the bulk and were set beside the inner hop's, in 15 cases (C, H, N and O), rev-vdW-DF2 was off by a mean 0.24 eV (18% of their mean size), and by 34% in the changes between them, which missed our mark. The first figure is 17% in RPBE, 19% in BEEF-vdW and 19% in r²SCAN+rVV10.", "In random samples, the differences between a case's states and tops moved by a mean 0.01 eV (1% of their mean size) and at most 0.10 eV, in 174 cases, with two more k-points each way in rev-vdW-DF2. Lone atoms' formation energies then moved by a mean 0.01 eV (1% of their mean size) and at most 0.14 eV, in 171 cases. The Bader charges' grid wasn't tested.", "Our DFT code, a second code with its own datasets, differed on the energies between states and tops by a mean 0.02 eV (1% of their mean size) and at most 0.14 eV, in 122 cases, and in r²SCAN+rVV10 by a mean 0.02 eV (1% of their mean size) and at most 0.15 eV, in 122 cases. It didn't repeat the formation energies.", "On lattice sites, a larger slab moved those differences in rev-vdW-DF2 by a mean 0.11 eV (13% of their mean size) and at most 0.53 eV, in 18 cases, and the formation energies by a mean 0.09 eV (5% of their mean size) and at most 0.59 eV, in 20 cases.", "Between the atoms, a larger slab moved those differences in rev-vdW-DF2 by a mean 0.08 eV (4% of their mean size) and at most 0.37 eV, in 9 cases, and the formation energies by a mean 0.05 eV (4% of their mean size) and at most 0.20 eV, in 9 cases.", "With three times the starts, on the same potential, 1 of 119 states and 1 of 15 tops were new or over 0.05 eV lower."], "states": {"on the face": {"mean_formation_energy_eV": {"from": "½ H2, in the gas", "rev-vdW-DF2": -0.51, "RPBE": -0.35, "BEEF-vdW": -0.28, "r²SCAN+rVV10": -0.62, "range": "0.34 eV, 77% of their mean size", "signs": "agree"}, "in_rev-vdW-DF2": {"depth_Å": -1.35, "height_over_the_clean_face's_outermost_atoms_Å": 1.16, "nearest_neighbours_Å": {"Rh": [1.76, 1.76]}, "nearest_other_guest_Å": 2.98, "bader_charge_e": -0.12, "largest_move_of_a_film_atom_Å": 0.04, "strain_energy_of_the_film_without_its_guests_on_the_structures_mesh_eV": 0.05, "wavenumbers_cm-1": "342 985 1312", "it_and_its_neighbours_Å": "H 0.00 0.00 1.16; Rh 0.86 -1.04 0.03; Rh -1.04 0.86 0.03; H 2.74 -1.06 0.68; H -2.10 -2.10 1.16; H -3.81 1.70 1.16; H -1.06 2.76 0.68; H 1.70 3.80 1.16"}}, "shallow": {"energy_over_that_on_the_face_eV": {"rev-vdW-DF2": 0.88, "RPBE": 0.78, "BEEF-vdW": 0.77, "r²SCAN+rVV10": 0.94, "range": "0.17 eV, 20% of their mean size", "signs": "agree"}, "in_rev-vdW-DF2": {"depth_Å": 1.68, "height_over_the_clean_face's_outermost_atoms_Å": -1.73, "nearest_neighbours_Å": {"Rh": [1.86, 1.93, 1.94, 1.94, 1.96, 2.02]}, "nearest_other_guest_Å": 3.08, "bader_charge_e": -0.04, "largest_move_of_a_film_atom_Å": 0.13, "strain_energy_of_the_film_without_its_guests_on_the_structures_mesh_eV": 0.2, "wavenumbers_cm-1": "568 624 627", "it_and_its_neighbours_Å": "H 0.00 0.00 -1.73; Rh -0.01 -0.04 0.13; Rh 0.00 1.93 -1.79; Rh -1.94 -0.02 -1.82; Rh 1.94 -0.01 -1.82; Rh 0.00 -1.96 -1.83; Rh 0.00 -0.01 -3.75; H 0.07 -1.85 0.72; H 2.84 -2.89 1.20; H 1.08 0.84 1.19; H 3.79 1.89 0.70; H -1.07 2.94 1.18"}}, "deep": {"energy_over_that_on_the_face_eV": {"rev-vdW-DF2": 0.78, "RPBE": 0.69, "BEEF-vdW": 0.69, "r²SCAN+rVV10": 0.83, "range": "0.14 eV, 19% of their mean size", "signs": "agree"}, "in_rev-vdW-DF2": {"depth_Å": 3.3, "height_over_the_clean_face's_outermost_atoms_Å": -3.71, "nearest_neighbours_Å": {"Rh": [1.94, 1.94, 1.94, 1.94, 1.96, 1.96]}, "nearest_other_guest_Å": 5.11, "bader_charge_e": -0.06, "largest_move_of_a_film_atom_Å": 0.07, "strain_energy_of_the_film_without_its_guests_on_the_structures_mesh_eV": 0.14, "wavenumbers_cm-1": "587 632 643", "it_and_its_neighbours_Å": "H 0.00 0.00 -3.71; Rh 0.01 -1.94 -3.72; Rh -1.94 0.01 -3.72; Rh 1.94 0.00 -3.72; Rh 0.00 1.94 -3.72; Rh 0.00 0.00 -1.75; Rh 0.01 0.01 -5.68; H -3.78 0.05 0.71; H -1.00 -1.00 1.20; H -2.76 2.76 1.19; H 0.04 -3.77 0.71; H 2.76 -2.77 1.19"}}}, "barriers": {"rates": "By transition-state theory for one atom, at kT/h over the highest in free energy of the top and the two states, with no tunnelling or count of equivalent paths. Only that atom vibrates, harmonically and as in rev-vdW-DF2, with modes under 50 cm⁻¹ raised to that. At a top it has the two modes across its own motion.", "°C": [200, 300, 400], "from the face to the shallow state": {"route": "PET-MAD's route has 5 saddles, of which DFT tried the highest 4. DFT tried the tops of 2 routes.", "inward": {"barrier_eV": {"rev-vdW-DF2": 1.1, "RPBE": 0.97, "BEEF-vdW": 0.93, "r²SCAN+rVV10": 1.13, "range": "0.20 eV, 19% of their mean size"}, "rev-vdW-DF2_zero_point_change_to_the_top_eV": 0.01, "rev-vdW-DF2_prefactor_at_300_°C_per_s": "6.5e+12", "log10_rate_constant_per_s": {"rev-vdW-DF2": [1.0, 3.1, 4.6], "RPBE": [2.4, 4.2, 5.5], "BEEF-vdW": [2.7, 4.5, 5.8], "r²SCAN+rVV10": [0.6, 2.8, 4.3], "range": [2.1, 1.7, 1.5]}}, "outward": {"no_single_barrier_or_rate": "On PET-MAD the route passes a minimum 0.9 eV under this state, at a depth of -1.1 Å, from which it has to climb 0.5 eV. If it is that deep, it would hold the atom, and the top's height wouldn't give the time that this way takes.", "top_over_this_state_eV": {"rev-vdW-DF2": 0.22, "RPBE": 0.19, "BEEF-vdW": 0.16, "r²SCAN+rVV10": 0.2, "range": "0.06 eV, 31% of their mean size"}}, "top_in_rev-vdW-DF2": {"depth_Å": 0.99, "height_over_the_clean_face's_outermost_atoms_Å": -1.07, "nearest_neighbours_Å": {"Rh": [1.64, 1.74, 1.75]}, "nearest_other_guest_Å": 2.82, "bader_charge_e": -0.07, "largest_move_of_a_film_atom_Å": 0.36, "strain_energy_of_the_film_without_its_guests_on_the_structures_mesh_eV": 0.54, "wavenumbers_cm-1": "1216 1578", "it_and_its_neighbours_Å": "H 0.00 0.00 -1.07; Rh 0.61 -0.61 0.32; Rh 0.53 1.47 -1.85; Rh -1.47 -0.53 -1.84; H 2.40 3.30 0.70; H -2.34 2.32 1.18; H 3.51 -1.61 1.17; H -0.57 -1.51 1.28; H 1.44 0.63 1.27"}, "minima_on_its_two_sides_in_rev-vdW-DF2": {"outer": {"is": "with a further guest on another site", "depth_Å": 0.54, "eV_against_the_top_on_the_structures_mesh": -0.13}, "inner": {"is": "with a further guest on another site", "depth_Å": 1.76, "eV_against_the_top_on_the_structures_mesh": -0.24}}}, "from the shallow state to the deep state": {"route": "PET-MAD's route has 10 saddles, of which DFT tried the highest 4. DFT tried the tops of 2 routes.", "inward": {"barrier_eV": {"rev-vdW-DF2": 0.35, "RPBE": 0.33, "BEEF-vdW": 0.32, "r²SCAN+rVV10": 0.34, "range": "0.03 eV, 9% of their mean size"}, "rev-vdW-DF2_zero_point_change_to_the_top_eV": 0.08, "rev-vdW-DF2_prefactor_at_300_°C_per_s": "5.9e+12", "log10_rate_constant_per_s": {"rev-vdW-DF2": [8.1, 8.9, 9.5], "RPBE": [8.4, 9.1, 9.7], "BEEF-vdW": [8.5, 9.3, 9.8], "r²SCAN+rVV10": [8.3, 9.1, 9.6], "range": [0.4, 0.4, 0.3]}}, "outward": {"barrier_eV": {"rev-vdW-DF2": 0.45, "RPBE": 0.42, "BEEF-vdW": 0.4, "r²SCAN+rVV10": 0.45, "range": "0.05 eV, 12% of their mean size"}, "rev-vdW-DF2_zero_point_change_to_the_top_eV": 0.08, "rev-vdW-DF2_prefactor_at_300_°C_per_s": "6.1e+12", "log10_rate_constant_per_s": {"rev-vdW-DF2": [7.2, 8.1, 8.8], "RPBE": [7.5, 8.4, 9.0], "BEEF-vdW": [7.7, 8.6, 9.2], "r²SCAN+rVV10": [7.2, 8.2, 8.8], "range": [0.5, 0.5, 0.4]}}, "top_in_rev-vdW-DF2": {"depth_Å": 2.22, "height_over_the_clean_face's_outermost_atoms_Å": -2.45, "nearest_neighbours_Å": {"Rh": [1.68, 1.69, 1.69]}, "nearest_other_guest_Å": 3.94, "bader_charge_e": -0.1, "largest_move_of_a_film_atom_Å": 0.15, "strain_energy_of_the_film_without_its_guests_on_the_structures_mesh_eV": 0.38, "wavenumbers_cm-1": "1531 1591", "it_and_its_neighbours_Å": "H 0.00 0.00 -2.45; Rh 0.68 -0.68 -3.82; Rh -1.38 -0.66 -1.74; Rh 0.67 1.38 -1.75; H 1.55 -3.42 1.23; H -1.15 3.03 0.80; H 3.55 -1.67 1.22; H -2.28 0.38 1.22; H 1.48 0.42 1.18"}, "minima_on_its_two_sides_in_rev-vdW-DF2": {"outer": {"is": "with a further guest on another site", "depth_Å": 1.68, "eV_against_the_top_on_the_structures_mesh": -0.36}, "inner": {"is": "with a further guest on another site", "depth_Å": 2.52, "eV_against_the_top_on_the_structures_mesh": -0.14}}}}, "run_times": ["rev-vdW-DF2 single points on a crystal at several volumes in VASP (1 atoms): 361 s on 16 vCPUs (AMD EPYC).", "RPBE single points on a crystal at several volumes in VASP (1 atoms): 28 s on 16 vCPUs (Intel Xeon).", "BEEF-vdW single points on a crystal at several volumes in VASP (1 atoms): 242 s on 16 vCPUs (Intel Xeon).", "r²SCAN+rVV10 single points on a crystal at several volumes in VASP (1 atoms): 82 s on 16 vCPUs (AMD EPYC).", "a search with the learned potential PET-MAD, 9 runs (48 to 54 atoms): 18 to 4,666 s each on 16 vCPUs (AMD EPYC, Intel Xeon).", "rev-vdW-DF2 relaxation of a slab in VASP, with the learned potential PET-MAD choosing the steps, 21 runs (48 to 54 atoms): 555 to 2,361 s each on 16 vCPUs (AMD EPYC, Intel Xeon).", "rev-vdW-DF2 single point on a slab in VASP, with Bader's charges by critic2, 11 runs (48 to 54 atoms): 801 to 1,837 s each on 16 vCPUs (AMD EPYC, Intel Xeon).", "RPBE, BEEF-vdW and r²SCAN+rVV10 single points on a slab in VASP, 6 runs (48 to 54 atoms): 4,239 to 5,574 s each on 16 vCPUs (AMD EPYC, Intel Xeon).", "rev-vdW-DF2 test for spin in VASP (48 atoms): 4,755 s on 16 vCPUs (AMD EPYC).", "rev-vdW-DF2 test for spin, force constants of a guest, and single point without it in VASP, 5 runs (54 atoms): 2,624 to 3,604 s each on 16 vCPUs (AMD EPYC, Intel Xeon).", "rev-vdW-DF2 search for a saddle in VASP, with the learned potential PET-MAD choosing the steps, 10 runs (54 atoms): 1,229 to 2,498 s each on 16 vCPUs (AMD EPYC, Intel Xeon).", "rev-vdW-DF2 relaxations from a saddle's two sides in VASP, with the learned potential PET-MAD choosing the steps, 2 runs (54 atoms): 1,875 to 2,542 s each on 16 vCPUs (Intel Xeon).", "rev-vdW-DF2 relaxation of a molecule, and its single points in four functionals, in VASP (2 atoms): 132 s on 16 vCPUs (AMD EPYC)."]}